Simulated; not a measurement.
{"formula": "K2SnF6", "space_group": "P4_2/mnm", "property": "refractive index and optical absorption", "method": {"name": "r²SCAN by independent particles, moved to HSE06's gap, without excitons, local fields, phonons or spin–orbit coupling", "program": "dft", "known_error": "In our tests on 54 crystals with direct gaps over 1.2 eV, it missed the refractive index measured below the gap by 3% on average, while Abbe numbers were about a quarter too high, and absorption near the edge was often only half the measured."}, "notes": ["The onsets rest on HSE06's gap, which is too narrow in such halides, and leave out excitons, which lower a real edge and so take back part of that error. In our tests on five, that gap lay from 1.5 eV under the measured edge of absorption to 0.3 above it.", "The remaining notes are on the crystal's structure and ground state.", "The gap of a halide in r²SCAN is typically 25 to 35% too narrow, by our tests."], "values": {"refractive_index_at_long_wavelengths": 1.36, "electronic_permittivity": 1.85, "refractive_index_at_589_nm": 1.36, "refractive_index_at_589_nm_by_polarisation": {"across c": 1.36, "along c": 1.37}, "birefringence_at_long_wavelengths": 0.01, "birefringence_at_589_nm": 0.01, "abbe_number": 94, "onset_of_direct_absorption_at_1_per_μm_eV": 8.25, "onset_above_band_gap_eV": 0.4, "onset_of_direct_absorption_at_10_per_μm_eV": 8.65, "direct_absorption_at_589_nm_per_μm": 0, "efficiency_of_an_ideal_solar_cell_0.5_μm_thick_by_direct_absorption_percent": 0.0}, "structure": {"cell": {"a": 5.526, "c": 11.208}, "sites": [["K", "4e", 0, 0, 0.3371], ["Sn", "2a", 0, 0, 0], ["F", "4f", 0.2529, 0.2529, 0], ["F", "8j", 0.3268, 0.3268, 0.3713]], "relaxed_in": "r²SCAN", "starting_structure": "a guess, made by putting other elements into another crystal's structure, and relaxing or resizing it with learned potentials"}, "ground_state": {"method": "r²SCAN", "program": "dft", "energy_above_hull_meV_per_atom": 17, "magnetic_order": "none"}, "notes_on_the_results": {"notes": ["Every transition is moved up by 1.42 eV, which makes the least direct gap 7.85 eV, as in HSE06. That is also its band gap.", "The transition across r²SCAN's least direct gap, at Γ, is forbidden or nearly so: its Kane energy 2|p|²/m is under 0.01 eV. The first transition at that point whose mean Kane energy is 1 eV or more lies 0.38 eV higher.", "Direct absorption that is under 1 per μm, but can still matter in a thick piece, begins at the least direct gap of 7.85 eV.", "Some polarisation reaches 1 per μm at 8.24 eV, and at 8.46 eV all of them do, a spread of 0.22 eV. By axis, it is first reached at 8.24 eV across c and 8.46 eV along c.", "Up to 15 eV, the mean ε₂, smoothed by 0.1 eV, has peaks of 1.4 at 9.6 eV, 2.1 at 11.4 eV and 1.7 at 13.6 eV.", "The remaining notes are on the crystal's structure and ground state.", "The crystal lies 17 meV per atom above another structure of this formula, one from the Materials Project in space group P-3m1."]}, "run_times": {"this_property": ["HSE06 single point with band energies (18 atoms, 16 k-points, bands at 3 k-points): 8 s on 16 vCPUs (AMD EPYC).", "r²SCAN single point with independent-particle optics (18 atoms, 75 k-points, 146 bands, k·p interpolation between the k-points): 59 s on 4 vCPUs (Intel Xeon).", "r²SCAN single point with independent-particle optics (18 atoms, 75 k-points, 1 k-point for the optics, 44 empty bands): 24 s on 4 vCPUs (Intel Xeon).", "Together these used 7.7 vCPU-minutes."]}}